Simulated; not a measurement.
{"formula": "KSmS2", "space_group": "R-3m", "property": "large polarons", "method": {"name": "r²SCAN+rVV10, by Fröhlich's model and Feynman's solution of it, from the band masses, the Born charges and the vibrations at Γ, with the response to a field in r²SCAN", "program": "our DFT code", "known_error": "In our tests on six simple semiconductors and halides, the electrons' coupling lay within 20% of the value that follows from measurements in five (listed by Devreese, arXiv:cond-mat/0004497) and was half of it in CuCl (whose measured phonon we took from memory), and holes, edges of d or f bands and compounds of Pb, Bi or Po weren't tested; none of those tests used our PAW files with 4f in the core."}, "notes": ["With 4f held in the core, the band edges are those of the other electrons, and the real crystal may have a 4f level between them.", "Masses are in electron masses, at the polar phonons' energy from each band edge, and α is the Fröhlich coupling. The model leaves out short-range forces, which can trap a carrier whatever its α.", "Here k is in the reciprocal vectors of the cell that is given.", "The remaining notes are on the crystal's structure and ground state.", "Sm is calculated as trivalent, with its 4f electrons held in the core, so their moment and levels are left out. Its PAW file is pslibrary's, regenerated with an added f projector that was set by agreement with VASP.", "Sm's empty 4f level may really lie below the conduction band, and narrow the gap.", "The gap in r²SCAN+rVV10 is usually too narrow, unless a real 4f level lies inside it."], "values": {"electron_frohlich_coupling": 1.99, "electron_polaron_binding_meV": 73, "electron_polaron_mass_m_e": 0.84, "hole_frohlich_coupling": 2.35, "hole_polaron_binding_meV": 86, "hole_polaron_mass_m_e": 1.4, "mean_longitudinal_polar_phonon_meV": 36}, "structure": {"cell": {"a": 4.11, "c": 21.831}, "sites": [["K", "3a", 0, 0, 0], ["Sm", "3b", 0, 0, 0.5], ["S", "6c", 0, 0, 0.2362]], "relaxed_in": "r²SCAN+rVV10", "starting_structure": "a measured one from the Crystallography Open Database"}, "ground_state": {"method": "r²SCAN+rVV10", "program": "our DFT code", "energy_above_hull_meV_per_atom": 0, "magnetic_order_without_4f_moments": "none"}, "notes_on_the_results": {"notes": ["ε∞ is 4.57 and ε₀ is 11.7, and 1/ε∞ − 1/ε₀, as a mean over directions, is 0.131. The longitudinal polar modes that screen most lie at about 37 meV.", "Electrons, at the zone-boundary point k = (0, 0.5, 1): the conductivity mass is 0.54, and α uses ⟨√m⟩² = 0.60. Summed over the polar modes, α is 1.99, and with a mean phonon of 36 meV the length √(ħ/2mω) is 13.4 Å. The polaron is bound by 72.8 meV, and its mass is 0.84. With the band's anisotropy, the coupling is taken to add to the polaron's mass as α = 2.25 would in a round band. By direction and band, the masses run from about 0.33 to 1.6 or more, so one mass stands for them only roughly.", "Holes, at Γ: the conductivity mass is 0.80, and α uses ⟨√m⟩² = 0.83, over 2 bands. Summed over the polar modes, α is 2.35, and with a mean phonon of 36 meV the length √(ħ/2mω) is 11.3 Å. The polaron is bound by 86.2 meV, and its mass is 1.4. With the band's anisotropy, the coupling is taken to add to the polaron's mass as α = 2.68 would in a round band. The bands' mixing, which is left out, would make the polaron heavier. By direction and band, the masses run from about 0.28 to 2.4 or more, so one mass stands for them only roughly."]}, "run_times": {"this_property": ["Our DFT code, r²SCAN+rVV10 finite-difference Γ-point phonons with their ground state (4 atoms, 108 k-points): 2.0 min on 4 vCPUs (AMD EPYC).", "Our DFT code, r²SCAN DFPT permittivity and Born charges with their ground state (4 atoms, 108 k-points, 256-point k-mesh for the field's response in a reduced basis, 400-point k-mesh for the sum of the electric susceptibility): 99 s on 4 vCPUs (AMD EPYC).", "Our DFT code, r²SCAN+rVV10 single point with band energies, 2 runs (4 atoms, 108 k-points): 7 s (bands at 56 k-points) and 8 s (bands at 98 k-points) on 4 vCPUs (AMD EPYC).", "Together these used 16 vCPU-minutes."]}}